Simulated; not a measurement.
{"formula": "KAgBeF5", "space_group": "C2/c", "property": "effective masses", "method": {"name": "r²SCAN without spin–orbit coupling or phonons, as the bare bands' conductivity masses, averaged over each edge's carriers at 300 K", "program": "The DFT code and BoltzTraP2 26.3.1"}, "notes": ["A carrier's mass is the harmonic mean over directions.", "The distance to the next band is the least at one k-point, among the states within 0.1 eV of the edge.", "The moments are held in their order, which a real crystal may have lost at 300 K. Another order, even of nearly the same energy, can halve or double a heavy mass.", "Coordinates of k are in the reciprocal axes of the conventional cell.", "The remaining notes are on the crystal's structure and ground state.", "r²SCAN can choose the wrong magnetic order, or give one to a crystal that really has none."], "caution": "Some of these results are doubtful; see the notes after them.", "values": {"electron_mass_mₑ": 3.3, "electron_masses_by_direction_mₑ": {"along c": 1.2, "along b": 32, "normal to the bc plane": 42}, "electron_density_of_states_mass_mₑ": 9.5, "effective_density_of_conduction_states_at_300_K_per_cm3": 7.3e+20, "conduction_bottom_at": "zone-boundary point k = (0.5, 0.5, −0.5)", "distance_to_the_next_conduction_band_of_its_spin_eV": 4.66, "hole_mass_mₑ": 5.6, "hole_masses_by_direction_mₑ": {"at 10° from a": 4.8, "along b": 4.8, "at 10° from the normal to the ab plane": 8.3}, "hole_density_of_states_mass_mₑ": 5.0, "effective_density_of_valence_states_at_300_K_per_cm3": 2.8e+20, "valence_top_at": "zone-boundary point k = (0.5, 0.5, 0)", "distance_to_the_next_valence_band_of_its_spin_eV": 0.12}, "structure": {"cell": {"a": 6.881, "b": 9.857, "c": 7.521, "beta": 115.95}, "sites": [["K", "4e", 0, 0.3363, 0.25], ["Ag", "4a", 0, 0, 0], ["Be", "4e", 0, 0.6771, 0.25], ["F", "4e", 0, 0.0766, 0.25], ["F", "8f", 0.0961, 0.2387, 0.6368], ["F", "8f", 0.1745, 0.424, 0.9049]], "relaxed_in": "r²SCAN", "starting_structure": "a calculated one from the Alexandria database"}, "ground_state": {"method": "r²SCAN", "program": "dft", "energy_above_hull_meV_per_atom": 27, "magnetic_order": "antiferromagnetic"}, "notes_on_the_results": {"notes": ["The gap of these bands, 1.10 eV, is well under HSE06's, 2.95, so their edges may be other states than the real ones, or have other shapes.", "The remaining notes are on the crystal's structure and ground state.", "Without a U, the gap in r²SCAN of a compound with moments on an open d shell can be several times too narrow."], "on_the_method": {"known_error": "We have no test on magnets or on bands as narrow as its electrons' and holes', whose masses depend strongly on the functional, and whose real carriers often hop as small polarons."}}, "run_times": {"this_property": ["r²SCAN single point with band energies, 5 runs (16 atoms, 180 k-points, spin-polarised): from 25 s (bands at 320 k-points) to 75 s (bands at 148 k-points) on 16 vCPUs, summing to 4.3 min.", "BoltzTraP2, band interpolation and Boltzmann transport (16 atoms, 8 bands, 685 irreducible k-points): 15 s on 4 vCPUs (AMD EPYC).", "Together these used 70 vCPU-minutes."]}}